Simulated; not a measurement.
{"formula": "Sr4RhTaO8", "space_group": "Cmmm", "property": "point defect", "of": {"defect": "F on O's site", "site": ["O", "4i", 0, 0.1642, 0]}, "method": {"name": "HSE06 supercell at one k-point, with the atoms held where r²SCAN left them after a search in PBEsol, and corrected for its size", "program": "VASP 6.6.1, with our DFT code for the band gap and the permittivities, and pydefect 0.10.1 for the correction"}, "notes": ["VASP then ran HSE06 on three of the defect's structures and on the perfect cell, with the atoms held. Those are the states that were stable in r²SCAN or might become so, and the hybrid hasn't tested any other charge. The valence-band top is the perfect cell's highest level, moved by r²SCAN's step from its k-point to the true top, and the gap of 3.5 eV is HSE06's by our DFT code. These values leave out spin–orbit coupling, which hardly changes the ground state's gap.", "In such a compound of Rh and Ta, HSE06's gap may be too wide as well as too narrow, and the levels' depths err with it.", "The remaining notes are on the crystal's structure and ground state.", "In our tests on compounds of Rh, Ir, Pd, Pt or Au with oxygen or a halogen, the gap in r²SCAN was typically 30 to 50% narrower than HSE06's, which may itself be too wide."], "caution": "Some of these results are doubtful; see the notes after them.", "values": {"host_band_gap_eV": 3.5, "stable_charges": [1, 0, -1], "transition_levels": [{"charges": "+1/0", "above_valence_band_eV": 2.24, "below_conduction_band_eV": 1.26}, {"charges": "0/-1", "above_valence_band_eV": 2.57, "below_conduction_band_eV": 0.93}]}, "structure": {"cell": {"a": 5.574, "b": 12.697, "c": 5.568}, "sites": [["Sr", "4i", 0, 0.3524, 0], ["Sr", "4j", 0, 0.1453, 0.5], ["Rh", "2a", 0, 0, 0], ["Ta", "2c", 0.5, 0, 0.5], ["O", "4i", 0, 0.1642, 0], ["O", "4j", 0, 0.34, 0.5], ["O", "8o", 0.2529, 0, 0.2539]], "relaxed_in": "r²SCAN", "starting_structure": "a guess, made by putting other elements into another crystal's structure, and relaxing or resizing it with learned potentials"}, "ground_state": {"method": "r²SCAN", "program": "our DFT code", "energy_above_hull_meV_per_atom": 0, "magnetic_order": "none"}, "notes_on_the_results": {"notes": ["Charges from +1 to −1 were calculated, in a supercell of 84 atoms whose images lie 11.1 Å apart. There, at one mean-value k-point, away from Γ, VASP relaxed 14 defect structures with PBEsol, and then, with r²SCAN, the best at each charge that the defect held. A relaxation stops, often at its first step in the second functional, once it is predicted to gain under 4 meV more in the first or 8 meV in the second, and that gain is counted. One that runs out of steps may have up to 50 meV left. The size correction (after Kumagai and Oba) uses a static permittivity of 13 to 21 by axis. Of three sites it is on the one that is lowest at a charge of +1, by 0.27 and 1.07 eV in PBEsol. Its other charges were started only there, and on another site its levels may differ.", "As the Fermi level rises through the gap, the defect's charge goes from +1 to 0, then −1. (+1/0) lies 2.24 eV above the valence-band top and 1.26 eV below the conduction-band bottom. (0/−1) lies 2.57 eV above the valence-band top and 0.93 eV below the conduction-band bottom.", "Counting from the valence-band top, the study from r²SCAN's energies, in the same gap, has (+1/0) at 2.31 eV; (0/−1) at 2.42 eV.", "At a charge of +1, it has 1 Rh at 2.18 Å and 5 Sr at 2.45 to 2.96 Å, where O had 1 Rh at 2.09 Å and 5 Sr at 2.39 to 2.80 Å. At a charge of 0, with one unpaired electron and 78% of the atoms' spin on one Rh, it has 3 Sr at 2.30 to 2.59 Å and 1 Rh at 2.50 Å, where O had 1 Rh at 2.09 Å and 5 Sr at 2.39 to 2.80 Å (of which 2 Sr are now 3.40 to 3.48 Å away), and lies 0.7 Å off the site. At a charge of −1, it has 4 Sr at 2.34 to 2.51 Å and 3 O at 2.63 to 2.71 Å, where O had 1 Rh at 2.09 Å and 5 Sr at 2.39 to 2.80 Å (of which 2 Sr are now 4.61 to 4.66 Å away and 1 Rh is now 3.29 Å away), and lies 2.1 Å off the site.", "At a charge of −1 it has moved so far that it is really an interstitial beside a vacancy. Only the nearest neighbours are listed, so longer bonds may be left out."], "on_the_method": {"known_error": "Twenty donors' levels were 0.13 eV from measured ones on average, but the eight deeper than 0.1 eV were 0.3 off and the worst 1.2."}}, "run_times": {"this_property": ["Our DFT code, r²SCAN single point (14 atoms, 48 k-points): 13 s on 4 vCPUs (Intel Xeon).", "Our DFT code, HSE06 single point with band energies (14 atoms, 48 k-points, bands at 3 k-points): 2.2 min on 16 vCPUs (Intel Xeon).", "Our DFT code, r²SCAN single point with band energies (14 atoms, 162 k-points, bands at 4 k-points): 22 s on 4 vCPUs (Intel Xeon).", "Our DFT code, r²SCAN DFPT Γ-point phonons, permittivity and Born charges with their ground state (14 atoms, 96 k-points, further k-points of its own for the field's response): 52 s on 16 vCPUs (AMD EPYC).", "pydefect, finite-size charge corrections, 15 runs: 2 to 4 s each on 4 vCPUs (Intel Xeon), summing to 37 s.", "Its runs, timed or not, include those on the perfect crystal, and the semilocal search for the defect's structures."]}}